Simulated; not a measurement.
{"formula": "Zr3Ta3N", "space_group": "Fd-3m", "property": "plasma frequency and Fermi velocity", "method": {"name": "r²SCAN", "program": "The DFT code and BoltzTraP2 26.3.1", "known_error": "In our tests on 28 metals, its plasma frequencies missed the measured ones by 13% in the median and were mostly too high, most of all in the magnets Fe and FeSn, at 1.7 and 2.6 times the measured."}, "notes": ["BoltzTraP2 interpolated the bands from 752 irreducible k-points. The sums over the Fermi surface are at 300 K, without spin–orbit coupling. The plasma frequency is Drude's, unscreened. All electrons are taken to have one mean free path λ, which isn't calculated. Correlations that make electrons heavier are left out."], "values": {"plasma_frequency_eV": 2.14, "rms_fermi_velocity_1e5_m_per_s": 1.84, "resistivity_times_mean_free_path_1e-16_ohm_m2": 21.8}, "structure": {"origin_choice": 2, "cell": {"a": 12.623}, "sites": [["Zr", "48f", 0.4407, 0.125, 0.125], ["Ta", "16c", 0, 0, 0], ["Ta", "32e", 0.2081, 0.2081, 0.2081], ["N", "16d", 0.5, 0.5, 0.5]], "relaxed_in": "r²SCAN", "starting_structure": "a calculated one from the Alexandria database"}, "ground_state": {"method": "r²SCAN", "program": "dft", "energy_above_hull_meV_per_atom": 85, "magnetic_order": "none"}, "notes_on_the_results": {"notes": ["On their own k-mesh, these sums have 0.93 states per eV and atom at the Fermi level."]}, "run_times": {"this_property": ["r²SCAN single point with band energies, 4 runs (28 atoms, 5×5×5 k-mesh): from 31 s (bands at 22 k-points) to 2.5 min (bands at 120 k-points) on 4 vCPUs, summing to 4.5 min.", "r²SCAN single point with band energies, 4 runs (28 atoms, 5×5×5 k-mesh, bands at 320 k-points): 57 s to 1.8 min each on 16 vCPUs, summing to 5.2 min.", "r²SCAN single point with band energies, 4 runs (28 atoms, 5×5×5 k-mesh): from 4 s (bands at 376 k-points) to 5 s (bands at 320 k-points) on one H100 GPU, summing to 19 s.", "BoltzTraP2, band interpolation and Boltzmann transport, 6 runs (28 atoms): from 5 s (18 bands, 16 irreducible k-points) to 26 s (18 bands, 752 irreducible k-points) on 4 vCPUs (AMD EPYC), summing to 57 s.", "Together these used 1.8 vCPU-hours and 19 s of an H100."]}}